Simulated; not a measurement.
{"formula": "Tl3NdPm2Te6", "space_group": "C2/m", "property": "relaxed structure and formation energy", "method": {"name": "r²SCAN+rVV10", "program": "our DFT code"}, "notes": ["A learned potential took the relaxation's first steps, and DFT finished it. No distortion of lower symmetry was looked for, except any that an order of spins or orbitals brings, so the crystal may be unstable against one.", "The values with spin–orbit coupling rest on a further run, with no atom moved. All the others leave it out. In our tests on six compounds, our DFT code and VASP differed by 0.01 eV per atom on average in the coupling's effect on the formation energy.", "The hull is built from a list of measured and predicted phases of these elements, in the same method. Most of those were relaxed by a learned potential and then loosely by DFT, which in a few left the potential's cell as it was.", "The density takes Pm's mass number as 145.", "A label such as Tl1 counts that element's sites, in the structure's order.", "Our list of phases has no other structure of this formula, so none was compared.", "Nd and Pm are calculated as trivalent, with their 4f electrons held in the core, so those moments and levels are left out. Their PAW files are pslibrary's, regenerated with an added f projector that was set by agreement with VASP.", "Holding 4f in the core leaves false steps in formation energy from one lanthanide to the next. The energy above the hull mostly cancels these steps. A frozen 4f shell overstates the lanthanides' contraction. In our r²SCAN tests against measured cells, insulators' volumes were typically 2% too large with Pr or Nd and 1 to 2% too small with Dy to Tm, against 0.5% too large with Y, La or Lu.", "Promethium has no stable isotope, so this crystal is radioactive.", "Without spin–orbit coupling, a narrow gap in r²SCAN+rVV10 of a compound of Sb, Te, Hg or Tl can be too wide as well as too narrow.", "With spin–orbit coupling a gap in r²SCAN+rVV10 is usually too narrow, so it needn't be nearer the real one than the gap without.", "Its values with spin–orbit coupling are our DFT code's without it, plus the changes that VASP finds in r²SCAN, since our DFT code can't add it with our PAW files that hold 4f electrons in the core."], "structure": {"cell": {"a": 7.811, "b": 13.53, "c": 8.488, "beta": 107.86}, "sites": [["Tl", "2a", 0, 0, 0], ["Tl", "4g", 0, 0.3339, 0], ["Nd", "2d", 0, 0.5, 0.5], ["Pm", "4h", 0, 0.1667, 0.5], ["Te", "4i", 0.239, 0, 0.7221], ["Te", "8j", 0.2417, 0.3325, 0.7226]], "relaxed_in": "r²SCAN+rVV10", "before_relaxation": {"source": "a calculated one from the Alexandria database", "space_group": "C2/m", "cell": {"a": 7.888, "b": 13.661, "c": 8.591, "beta": 107.83}, "sites": [["Tl", "2a", 0, 0, 0], ["Tl", "4g", 0, 0.3336, 0], ["Nd", "2d", 0, 0.5, 0.5], ["Pm", "4h", 0, 0.1667, 0.5], ["Te", "4i", 0.2382, 0, 0.7193], ["Te", "8j", 0.2407, 0.3325, 0.7196]]}}, "values": {"formation_energy_eV_per_atom": -1.254, "energy_above_hull_meV_per_atom": 0, "band_gap_eV": 0.7, "gap_is_direct": false, "least_direct_gap_eV": 1.49, "density_g_per_cm3": 7.05, "volume_Å3_per_atom": 35.58, "magnetic_order_without_4f_moments": "none", "formation_energy_with_spin_orbit_eV_per_atom": -1.217, "band_gap_with_spin_orbit_eV": 0.59, "least_direct_gap_with_spin_orbit_eV": 1.32, "dimensions_of_bonding": 3, "is_polar": false, "nearest_neighbours_Å": {"Pm–Te": 3.16, "Nd–Te": 3.17, "Tl–Te": 3.43}, "neighbours": {"Tl1": "6 Te (2 at 3.43 and 4 at 3.44 Å) [TlTe₆ octahedron, angles 82 to 98°]", "Tl2": "6 Te (2 at 3.43 and 4 at 3.44 Å) [TlTe₆ octahedron, angles 82 to 98°]", "Nd": "6 Te at 3.17 Å [NdTe₆ octahedron]", "Pm": "6 Te at 3.16 Å [PmTe₆ octahedron]", "Te1": "2 Pm at 3.16 Å, 1 Nd at 3.17 Å and 3 Tl (1 at 3.43 and 2 at 3.44 Å)", "Te2": "2 Pm at 3.16 Å, 1 Nd at 3.17 Å and 3 Tl (1 at 3.43 and 2 at 3.44 Å)"}, "lowest_mixture_of_other_formulas": [{"formula": "TlPmTe2", "space_group": "R-3m", "share_of_atoms": 0.667, "formation_energy_eV_per_atom": -1.254, "structure_is_by_analogy": true}, {"formula": "TlNdTe2", "space_group": "R-3m", "share_of_atoms": 0.333, "formation_energy_eV_per_atom": -1.254, "structure_is_from": "the Materials Project"}], "energy_above_that_mixture_meV_per_atom": 0}, "notes_on_the_results": {"notes": ["Through its 6 Te, each Tl shares edges with 6 Tl, 2 Nd and 4 Pm, and corners with 2 Nd and 4 Pm. Through its 6 Te, Nd shares edges with 6 Tl and 6 Pm, and corners with 6 Tl. Through its 6 Te, Pm shares edges with 6 Tl, 3 Nd and 3 Pm, and corners with 6 Tl.", "The formation energy is relative to hcp Tl, double hcp Nd, double hcp Pm and trigonal Te.", "No moments survive from a start with parallel spins.", "The band gap is indirect, from the zone-boundary point k = (0, 0, 0.5) to the zone-boundary point k = (0.5, 0.5, −0.5). The least direct gap lies at the zone-boundary point k = (0, 0, 0.5). Here k is in the reciprocal axes of the conventional cell.", "In VASP's r²SCAN, the gap with spin–orbit coupling is 0.63 eV, against 0.74 eV without it. Its band edges weren't searched for again with spin–orbit coupling, so its gap with that may be too wide."], "on_the_method": {"known_error": "On compounds with a large volume per atom in our tests, it missed measured formation enthalpies by 0.06 eV per atom and volumes by 1.7% on average. Its competing phases and elements may have used any of our builds. Put on one zero, their energies agreed within 0.13 meV per atom in nine of ten, but about one magnetic run in fifty ended in another state."}}, "run_times": {"relaxation_and_ground_state": ["The learned potential PET-OMat, first guess at the structure, which DFT may not use (12 atoms): 13 s on 4 vCPUs (Intel Xeon).", "Our DFT code, r²SCAN+rVV10 single point (12 atoms, 3×3×3 k-mesh, spin-polarised): 29 s on 4 vCPUs (Intel Xeon).", "Our DFT code, r²SCAN+rVV10 relaxation, 2 runs (12 atoms): 15 s (3×3×3 k-mesh, 6 steps) and 15 s (100 k-points, 2 steps) on 16 vCPUs (Intel Xeon).", "Our DFT code, r²SCAN+rVV10 single point with band energies, 2 runs (12 atoms, 4×4×4 k-mesh): 17 s (bands at 119 k-points) and 23 s (bands at 72 k-points) on 16 vCPUs (Intel Xeon)."]}}